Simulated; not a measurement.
{"formula": "Pb2MgO5", "space_group": "Cmcm", "property": "band gap", "method": {"name": "HSE06, without phonons or spin–orbit coupling, but for the values that name the coupling", "program": "dft", "known_error": "In our tests on 150 semiconductors to which it gave 1 to 4 eV, HSE06 missed the measured gap by 0.3 eV on average, and was up to about 1 eV too narrow in ionic ones."}, "notes": ["HSE06's band edges were sought on its k-mesh, at points where the ground state's bands lie at or near their edges, and where its own levels pointed to a narrower gap. So a place that symmetry doesn't fix is usually taken from those bands, and is only rough.", "The change that spin–orbit coupling makes to the gap is from HSE06 made self-consistent with it.", "Coordinates of k are in the reciprocal axes of the conventional cell."], "structure": {"cell": {"a": 4.118, "b": 10.811, "c": 10.458}, "sites": [["Pb", "8f", 0, 0.1353, 0.0693], ["Mg", "4c", 0, 0.8115, 0.25], ["O", "4c", 0, 0.2379, 0.25], ["O", "8f", 0, 0.054, 0.6178], ["O", "8f", 0, 0.3005, 0.575]], "relaxed_in": "r²SCAN", "starting_structure": "a calculated one, made by putting other elements into a structure from the Materials Project or the Crystallography Open Database and relaxing it with the learned potential PET-OMat"}, "values": {"band_gap_eV": 1.44, "gap_type": "indirect", "valence_top_at": "near k = (0.42, 0.99, 0)", "conduction_bottom_at": "Γ", "least_direct_gap_eV": 1.76, "least_direct_gap_at": "Γ", "band_gap_with_spin_orbit_eV": 1.46, "least_direct_gap_with_spin_orbit_eV": 1.77}, "ground_state": {"method": "r²SCAN", "program": "dft", "energy_above_hull_meV_per_atom": 48, "band_gap_eV": 0.73, "band_gap_with_spin_orbit_eV": 0.74, "magnetic_order": "none"}, "run_times": {"this_property": ["HSE06 single point with band energies, 2 runs (16 atoms): 7 s (24 k-points, bands at 1 k-point) and 20 s (96 k-points, bands at 2 k-points) on 16 vCPUs (AMD EPYC).", "HSE06+SOC single point with band energies (16 atoms, 24 k-points, bands at 1 k-point): 56 s on 16 vCPUs (AMD EPYC).", "Together these used 22 vCPU-minutes."]}}